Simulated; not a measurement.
{"formula": "CH6LiN5O5", "space_group": "P2_1/c", "property": "band gap", "method": {"name": "HSE06, without phonons or spin–orbit coupling, but for the values that name the coupling", "program": "dft", "known_error": "In our tests on crystals of molecules or rare-gas atoms, HSE06's gap was 2 to 4.6 eV narrower than our G₀W₀'s and 3.8 narrower than one measured band gap, though 0.3 above one edge of absorption."}, "notes": ["Coordinates of k are in the reciprocal axes of the conventional cell."], "values": {"band_gap_eV": 4.71, "gap_type": "indirect", "valence_top_at": "zone-boundary point k = (0.5, 0.5, −0.5)", "conduction_bottom_at": "Γ", "least_direct_gap_eV": 4.74, "least_direct_gap_at": "zone-boundary point k = (0, 0.5, 0.5)", "band_gap_with_spin_orbit_eV": 4.71}, "structure": {"cell": {"a": 7.544, "b": 12.799, "c": 7.144, "beta": 99.14}, "sites": [["Li", "4e", 0.0166, 0.0904, 0.2389], ["C", "4e", 0.4212, 0.1055, 0.3308], ["O", "4e", 0.0779, 0.6318, 0.0349], ["O", "4e", 0.0928, 0.6615, 0.4847], ["O", "4e", 0.0896, 0.0509, 0.7939], ["O", "4e", 0.2431, 0.2404, 0.3887], ["O", "4e", 0.4733, 0.7463, 0.9904], ["N", "4e", 0.2858, 0.0489, 0.2427], ["N", "4e", 0.3652, 0.5359, 0.6879], ["N", "4e", 0.3962, 0.2048, 0.4157], ["N", "4e", 0.4207, 0.5604, 0.1656], ["N", "4e", 0.4592, 0.0289, 0.7578], ["H", "4e", 0.0185, 0.6017, 0.9139], ["H", "4e", 0.0421, 0.0989, 0.8822], ["H", "4e", 0.0933, 0.738, 0.5042], ["H", "4e", 0.2019, 0.605, 0.0599], ["H", "4e", 0.2092, 0.6342, 0.5456], ["H", "4e", 0.2185, 0.0635, 0.8066]], "relaxed_in": "r²SCAN+rVV10", "starting_structure": "a measured one from the Crystallography Open Database"}, "ground_state": {"method": "r²SCAN+rVV10", "program": "dft", "energy_above_hull_meV_per_atom": 331, "band_gap_eV": 3.56, "magnetic_order": "none"}, "notes_on_the_results": {"notes": ["Spin–orbit coupling doesn't change the gap in r²SCAN on this structure, and so is taken not to change HSE06's.", "The remaining notes are on the crystal's structure and ground state.", "Its volume ends 6% smaller than in the measured structure from which it began. The calculation leaves out thermal and zero-point expansion."]}, "run_times": {"this_property": ["HSE06 single point with band energies (72 atoms, 8 k-points, bands at 5 k-points): 33 s on 32 vCPUs (Intel Xeon).", "r²SCAN single point, 2 runs (72 atoms): 10 s (20 k-points) and 33 s (60 k-points) on 16 vCPUs (Intel Xeon).", "r²SCAN single point with band energies, 3 runs (72 atoms, 20 k-points): from 7 s (bands at 10 k-points) to 48 s (bands at 69 k-points) on 16 vCPUs, summing to 99 s.", "r²SCAN+SOC single point with band energies (72 atoms, 20 k-points, with a search for the band edges over many further k-points): 80 s on 16 vCPUs (Intel Xeon).", "Together these used 77 vCPU-minutes.", "Of these, the runs added for a study of the band edges with spin–orbit coupling (methods run: r²SCAN, r²SCAN+SOC) used 59 vCPU-minutes.", "A calculation may also rest on runs that weren't added for it."]}}